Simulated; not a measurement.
{"formula": "SrCaAgGa", "space_group": "F-43m", "property": "orbital make-up of the electronic states", "method": {"name": "r²SCAN, with Löwdin's projections of the states", "program": "our DFT code", "known_error": "In our tests on 61 crystals, our DFT code and VASP agreed within 0.05 eV on a centre and 1 point on a share nine times in ten, but another choice of orbitals often changes a share by 10 to 60% of itself, and typically moves a centre by 0.1 eV, or by 0.3 for an early metal's d and 0.7 for a metal's p."}, "notes": ["Our DFT code projects the states on free atoms' orbitals, made orthogonal by Löwdin's method, and our own script averages over energy, so counts and shares are approximate.", "A shell's centre is the mean energy of the middle 80% of its filled states, over all its element's atoms, and its marks are the means around their 10% and 90% points. Its count includes its share of the bonds, so a formally empty shell has one too.", "Energies are from the Fermi level, and states are counted down to −12 eV, or −17 for Ga 4s and Ga 4p. A shell may have gaps between its marks, so its centre is a mean and needn't be a level. Weight in a distant band can pull a mark far out, and the centre too.", "Densities of states are of both spins, and are converged to about 5%, except beside narrow peaks and in dips. Those at the Fermi level are averaged over about 0.1 eV, so beside a steep edge they take in its tail.", "The rest of the states lies in shells that aren't named, such as most elements' outer s, or in no orbital, as between the atoms. Most metals' empty p shells aren't projected on, so their neighbours' counts and shares take in part of that weight.", "The empty d shells of Sr and Ca are projected on for the shares, and not for the counts.", "The d shells of Sr and Ca are wide enough to take in part of the neighbours' states, so their weight at the Fermi level can be too high."], "values": {"filled_shells": {"Ag 4d": {"electrons_per_atom": 9.9, "centre_eV": -4.67, "lower_mark_eV": -4.8, "upper_mark_eV": -4.5}, "Ga 4s": {"electrons_per_atom": 1.7, "centre_eV": -5.7, "lower_mark_eV": -6.3, "upper_mark_eV": -3.1}, "Ga 4p": {"electrons_per_atom": 3.2, "centre_eV": -1.0, "lower_mark_eV": -3.0, "upper_mark_eV": -0.2}}, "states_at_the_fermi_level_per_eV_per_atom": 0.69, "mean_states_per_eV_per_atom_in_ranges_from_the_fermi_level": {"−1.5 to 0 eV": 0.6, "−0.3 to 0 eV": 0.72, "0 to 0.3 eV": 0.58, "0 to 1.5 eV": 0.4}, "shares_at_the_fermi_level_percent": {"Ga 4p": 50, "Sr 4d": 22, "Ca 3d": 14, "Ag 4d": 3, "Ga 4s": 1, "the rest": 10}, "states_at_the_fermi_level_per_eV_per_atom_of_its_element": {"Sr 4d": 0.6, "Ca 3d": 0.4, "Ag 4d": 0.071, "Ga 4s": 0.017, "Ga 4p": 1.4}}, "structure": {"cell": {"a": 7.569}, "sites": [["Sr", "4a", 0, 0, 0], ["Ca", "4b", 0.5, 0.5, 0.5], ["Ag", "4c", 0.25, 0.25, 0.25], ["Ga", "4d", 0.75, 0.75, 0.75]], "relaxed_in": "r²SCAN", "starting_structure": "a calculated one from the Alexandria database"}, "ground_state": {"method": "r²SCAN", "program": "our DFT code", "energy_above_hull_meV_per_atom": 92, "magnetic_order": "none"}, "notes_on_the_results": {"notes": ["Within 1.5 eV of the Fermi level the density of states, per eV and atom and averaged over about 0.1 eV, is highest (0.92) at −0.65 eV. It stays above half of that from −0.93 to +0.23 eV. Within 1.5 eV of the Fermi level it is lowest (0.18) at +0.95 eV."]}, "run_times": {"this_property": ["Our DFT code, r²SCAN single point with density of states, 2 runs (4 atoms, 8×8×8 k-mesh, 15×15×15 k-mesh for the density of states): 17 to 31 s each on 4 vCPUs (Intel Xeon).", "Of these, the runs added for the analysis of the shells (methods run: r²SCAN) used 2.1 vCPU-minutes.", "Of these, the runs added for the analysis of the Fermi level (methods run: r²SCAN) used 68 vCPU-seconds.", "A calculation may also rest on runs that weren't added for it."]}}